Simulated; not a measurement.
{"formula": "KTaO3", "space_group": "Pm-3m", "property": "an insulator's onset of absorption, refractive index and limiting solar efficiency", "method": {"name": "an absorption spectrum, starting from the crystal as relaxed in r²SCAN", "program": "dft", "settings": {"gap": "G0W0", "wavelength": 589, "thickness": 500}, "run_in": "r²SCAN", "by_quantity": ["optical gap: r²SCAN with independent particles and G₀W₀'s gap, where absorption reaches 1 per μm; by direct transitions alone, 0.72 eV above the indirect gap", "band gap: G₀W₀ from r²SCAN", "birefringence: r²SCAN with independent particles and G₀W₀'s gap, at 589 nm; in size", "birefringence: r²SCAN with independent particles and G₀W₀'s gap, at long wavelengths; in size", "electronic permittivity: r²SCAN with independent particles and G₀W₀'s gap", "refractive index: r²SCAN with independent particles and G₀W₀'s gap, at 589 nm", "refractive index: r²SCAN with independent particles and G₀W₀'s gap, at long wavelengths"], "in_general": "Direct transitions are summed as independent particles, usually on r²SCAN's bands, and all are moved by one shift, to the chosen method's least direct gap. Excitons, local fields, phonons and spin–orbit coupling are left out. Abbe numbers are typically a quarter too high, and absorption near the edge is often only half the measured. The DFT code gives the shifted dielectric function and the gap's transitions, from few k-points, since it interpolates by k·p theory. Our own scripts work out the absorption, indices, Kane energy and a film's limiting efficiency under NREL's ASTM G173 spectrum.", "caveats": ["A shift to G₀W₀'s gap, with no excitons to draw the absorption back down, tends to make the index and its dispersion too low, most where the gap is wide."]}, "notes": ["A shift to G₀W₀'s gap, with no excitons to draw the absorption back down, tends to make the index and its dispersion too low, most where the gap is wide. Our tests of the index and the Abbe number were with HSE06's gap."], "values": {"photon_energy_at_which_absorption_reaches_1_per_μm_in_eV": "4.61 (by direct transitions alone, 0.72 eV above the indirect gap)", "height_of_the_onset_of_absorption_above_the_band_gap_in_eV": 0.72, "Kane_energy_of_the_transition_across_the_least_direct_gap_in_eV": 1.79, "spread_of_the_onset_of_absorption_between_polarisations_in_eV": 0, "absorption_coefficient_at_589_nm_in_per_μm": 0, "limiting_solar_efficiency_of_a_film_500_nm_thick_in_%": 0, "refractive_index_at_589_nm": 2.13, "refractive_index_at_589_nm_if_that_lies_below_the_direct_gap": 2.13, "long-wave_refractive_index_by_independent_particles": 2.08, "electronic_permittivity_by_independent_particles": 4.31, "birefringence_at_589_nm": 0, "birefringence_at_589_nm_if_that_lies_below_the_direct_gap": 0, "long-wave_birefringence_by_independent_particles": 0, "Abbe_number": 26.0, "band_gap_by_G₀W₀_to_which_the_spectrum_is_moved_in_eV": 3.89}, "structure": {"cell": {"a": 3.99}, "sites": [["K", "1a", 0, 0, 0], ["Ta", "1b", 0.5, 0.5, 0.5], ["O", "3c", 0, 0.5, 0.5]], "relaxed_in": "r²SCAN", "starting_structure": "a measured one from the Crystallography Open Database"}, "notes_on_the_results": {"notes": ["Optical spectrum by independent particles, in the DFT code with r²SCAN, without excitons, local fields, phonons or spin–orbit coupling. Every transition is moved up by 1.34 eV, which makes the least direct gap the same as in G₀W₀ from r²SCAN, 4.60 eV. The band gap in G₀W₀ from r²SCAN is 3.89 eV, and without phonons nothing is absorbed between the two.", "The transition across r²SCAN's least direct gap, at Γ, is allowed: its Kane energy 2|p|²/m is 1.79 eV, as a mean over polarisations. Both ends of the gap are degenerate there, and the Kane energy is for one state at one end, summed over those at the other. If their numbers differ, that one state is at the end with fewer.", "Averaged over polarisations, absorption reaches 1 per μm (10⁴ cm⁻¹) at 4.61 eV, which is 0.72 eV above the band gap of 3.89 eV, and 10 per μm at 4.80 eV. At 589 nm (2.10 eV) there is none.", "Up to 12 eV, the mean ε₂ has peaks of 6.4 at 7.8 eV and 5.1 at 11.2 eV.", "With the ions held, the mean permittivity is 4.31 in the static limit, for a long-wave index of 2.08. At 589 nm the refractive index is 2.13. The index rises by 0.0436 from 656 to 486 nm, for an Abbe number of 26.0.", "So wide a gap takes little sunlight: a film 500 nm thick would have a limiting efficiency of 0.0%."]}, "run_times": {"this_calculation": ["G₀W₀@r²SCAN quasiparticle energies with their ground state, 6 runs (5 atoms): from 3 s (2×2×2 k-mesh, 164 bands, 100 eV screening cutoff) to 3.4 min (2×2×2 k-mesh, 1,181 bands, 400 eV screening cutoff) on 4 vCPUs (AMD EPYC), summing to 5.3 min.", "r²SCAN single point with band energies (5 atoms, 128 k-points, bands at 8 k-points): 1 s on 4 vCPUs (AMD EPYC).", "r²SCAN single point with independent-particle optics, 2 runs (5 atoms, 256 k-points): 3 s (1 k-point for the optics, 14 empty bands) and 7 s (20 empty bands) on 4 vCPUs (AMD EPYC).", "Together these used 22 vCPU-minutes."]}}